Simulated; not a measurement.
{"material": "amorphous Al₆₄Hf₃₆ oxynitride with 31% N", "family": "amorphous high-κ oxides", "design": {"base": "Al", "second": "Hf", "second_percent": 36, "third": null, "third_percent": 0, "fourth": null, "fourth_percent": 0, "nitrogen": 31}, "nominal_atomic_percent": {"Al": 26.07, "Hf": 14.67, "N": 18.37, "O": 40.89}, "method": "One cell of this glass, which learned potentials quenched from the melt and DFT then relaxed. One cell's values scatter about the glass's. Springs kept the hot anions from pairing. So fast a quench leaves more disorder than a real glass has, and the composition may really crystallise or unmix. VASP then calculated the cells in r²SCAN+rVV10 at one k-point, without spin. A cell counts as relaxed if no force is over 0.15 eV/Å. A learned potential proposes how the ions follow a strain or a field, and directions in which it slides are pinned. That can leave one cell's modulus a fifth too high. The moduli are Voigt's averages, an upper bound. Neighbours are counted within 1.32 times the cation's usual distance to its three nearest anions, and their means are over the cations. The mean bond length averages each kind of bond's median. The formation energy is from the elements' crystals and molecules, whose runs had their own cutoff and k-meshes, with no correction. The electrons' responses are plain r²SCAN's. The spectrum is of independent electrons on a finer mesh, with the empty bands raised by HSE06's shift. Tauc's line is fitted where α is 30,000 to 200,000 per cm, and no gap is given where it ends well below the cells' lowest transitions. The index is at 633 nm, from ε∞ in a finite field, with that spectrum's dispersion.", "check_against_measurements": {"summary": "Against measurements on dense films and bulk glasses of oxides and oxynitrides, this method's mean error, and its root-mean-square error in a change, were: density 1% low and 5% (45 cases); Young's modulus 18% low and 21% (29 cases); index 1% high and 3% (34 cases); dielectric constant κ 3% low and 37% (76 cases); Tauc gap 13% low and 23% (31 cases, and 1 with no value). Over amorphous materials of all sorts, they were 1% high and 2% for 50 bond lengths, and 1% high and 13% for 53 coordination numbers. No formation energy or thermal conductivity was compared.", "properties": {"density": {"bar": "met", "least_change_taken_as_resolved": "12%"}, "Young's modulus": {"bar": "missed, with an error in a change of 21% (23% among films), against a bar of 11% and 64% for predicting no change", "least_change_taken_as_resolved": "26%"}, "refractive index": {"bar": "missed, with an error in a change of 4.1% among films, against a bar of 3.5% and 19% for predicting no change", "least_change_taken_as_resolved": "7%"}, "dielectric constant κ": {"bar": "missed, with an error in a change of 37% (45% among films), against a bar of 15% and 90% for predicting no change", "least_change_taken_as_resolved": "57%"}, "Tauc gap": {"bar": "missed, with an error in a change of 23%, against a bar of 9% and 39% for predicting no change", "least_change_taken_as_resolved": "26%"}, "mean bond length": {"bar": "missed, with an error in a change of 2.7% among films, against a bar of 2% and 22% for predicting no change", "least_change_taken_as_resolved": "4%"}, "mean coordination number": {"bar": "missed, with an error in a change of 13% (15% among films), against a bar of 10% and 69% for predicting no change", "least_change_taken_as_resolved": "17%"}}}, "atoms_in_the_cell": {"Al": 27, "Hf": 15, "N": 19, "O": 42}, "density_g_per_cm3": 6.165, "youngs_modulus_gpa": 185.367, "mean_coordination": 4.929, "mean_bond_length_angstrom": 1.957, "formation_energy_ev_per_atom": -2.759, "bulk_modulus_gpa": 138.472, "shear_modulus_gpa": 72.585, "failures": [], "structure_from_the_learned_potential": {"cubic_cell_side_angstrom": 10.569, "positions_angstrom": {"Al": [[6.285, 2.958, 5.573], [5.092, 9.325, 5.304], [4.68, 1.069, 3.861], [9.135, 2.42, 5.744], [2.192, 0.645, 5.636], [1.818, 9.178, 7.927], [6.14, 6.319, 5.439], [6.119, 3.924, 2.855], [7.93, 0.288, 3.601], [5.65, 2.24, 8.117], [8.835, 8.464, 9.145], [0.607, 9.141, 10.525], [8.701, 6.894, 6.411], [8.377, 2.637, 1.413], [3.272, 6.155, 7.162], [4.8, 9.865, 8.603], [5.921, 7.558, 7.948], [2.779, 1.559, 8.569], [7.146, 5.12, 8.606], [6.831, 6.789, 0.295], [3.193, 3.042, 2.589], [1.033, 2.876, 0.352], [0.84, 2.991, 7.691], [9.299, 5.137, 0.699], [3.298, 3.378, 5.85], [8.665, 3.072, 8.819], [10.169, 0.9, 8.754]], "Hf": [[9.688, 7.999, 2.08], [0.844, 6.335, 8.719], [6.087, 8.894, 2.622], [0.112, 1.756, 3.155], [4.307, 6.417, 2.92], [3.425, 8.387, 0.369], [7.47, 10.376, 6.885], [7.759, 0.203, 10.365], [2.287, 9.154, 3.376], [4.988, 1.277, 0.35], [4.03, 4.663, 10.28], [8.914, 4.928, 3.987], [1.278, 6.49, 5.26], [10.178, 9.705, 5.267], [1.631, 5.83, 1.638]], "N": [[8.676, 10.209, 8.497], [3.58, 10.284, 4.839], [9.379, 9.055, 0.275], [7.868, 4.196, 2.323], [1.858, 7.413, 6.994], [1.144, 2.076, 9.314], [6.085, 0.581, 9.074], [5.779, 9.199, 7.02], [4.057, 8.763, 2.314], [1.282, 8.538, 1.567], [8.935, 1.162, 2.314], [9.692, 2.324, 7.479], [1.036, 0.266, 4.082], [3.479, 6.389, 0.962], [7.162, 6.255, 7.198], [4.203, 2.597, 9.399], [6.154, 10.395, 4.061], [8.788, 0.688, 5.204], [2.254, 2.179, 6.787]], "O": [[4.82, 6.658, 6.729], [6.456, 1.536, 6.596], [3.767, 10.338, 10.369], [4.915, 3.438, 6.604], [1.63, 2.235, 1.917], [2.562, 4.724, 3.012], [3.384, 2.493, 4.314], [6.85, 2.039, 0.691], [5.494, 5.138, 4.121], [8.637, 4.698, 9.596], [3.046, 5.546, 8.773], [7.188, 7.82, 9.44], [7.888, 3.669, 5.427], [0.629, 4.68, 7.83], [1.031, 10.096, 6.58], [7.807, 6.421, 4.685], [10.32, 5.973, 2.736], [1.814, 8.11, 9.549], [4.662, 8.151, 9.227], [4.705, 3.963, 1.735], [2.622, 7.15, 3.834], [6.994, 3.382, 8.343], [4.137, 1.434, 2.182], [6.028, 6.969, 1.829], [3.202, 10.413, 7.947], [10.202, 3.21, 4.478], [8.442, 6.655, 1.019], [8.646, 8.667, 6.13], [2.677, 5.052, 5.866], [10.017, 5.9, 5.661], [9.709, 7.28, 8.163], [0.719, 10.119, 9.08], [9.028, 1.801, 10.003], [5.976, 5.508, 9.916], [0.385, 8.169, 4.205], [0.25, 5.997, 0.096], [10.051, 3.513, 1.034], [8.382, 9.093, 3.115], [2.164, 4.216, 0.432], [5.945, 2.485, 3.915], [6.344, 10.014, 1.029], [5.408, 7.73, 4.436]]}}, "structure_relaxed_by_dft": {"cubic_cell_side_angstrom": 10.537, "positions_angstrom": {"Al": [[6.236, 2.978, 5.524], [5.062, 9.273, 5.3], [4.665, 1.039, 3.86], [9.092, 2.428, 5.73], [2.162, 0.636, 5.619], [1.803, 9.148, 7.883], [6.121, 6.285, 5.438], [6.137, 3.877, 2.798], [7.879, 0.307, 3.599], [5.631, 2.255, 8.078], [8.815, 8.44, 9.121], [0.616, 9.111, 10.485], [8.677, 6.888, 6.416], [8.391, 2.62, 1.365], [3.244, 6.148, 7.124], [4.779, 9.832, 8.596], [5.893, 7.52, 7.938], [2.768, 1.544, 8.532], [7.139, 5.111, 8.6], [6.817, 6.781, 0.302], [3.213, 3.005, 2.576], [1.056, 2.875, 0.341], [0.825, 2.983, 7.656], [9.247, 5.118, 0.789], [3.276, 3.372, 5.823], [8.651, 3.074, 8.806], [10.149, 0.894, 8.731]], "Hf": [[9.669, 7.994, 2.091], [0.837, 6.298, 8.732], [6.068, 8.853, 2.629], [0.118, 1.793, 3.119], [4.306, 6.352, 2.925], [3.409, 8.357, 0.369], [7.424, 10.369, 6.897], [7.758, 0.2, 10.357], [2.286, 9.121, 3.361], [4.983, 1.282, 0.342], [4.014, 4.667, 10.236], [8.876, 4.933, 3.998], [1.259, 6.469, 5.219], [10.106, 9.694, 5.228], [1.631, 5.816, 1.664]], "N": [[8.676, 10.185, 8.486], [3.549, 10.234, 4.832], [9.356, 9.051, 0.286], [7.885, 4.207, 2.26], [1.844, 7.411, 6.935], [1.141, 2.077, 9.274], [6.091, 0.585, 9.024], [5.757, 9.157, 7.009], [4.045, 8.735, 2.307], [1.303, 8.512, 1.543], [8.908, 1.148, 2.305], [9.647, 2.306, 7.462], [1.011, 0.287, 4.058], [3.481, 6.365, 0.959], [7.142, 6.229, 7.182], [4.187, 2.592, 9.352], [6.123, 10.334, 4.077], [8.723, 0.706, 5.204], [2.23, 2.17, 6.75]], "O": [[4.808, 6.615, 6.715], [6.399, 1.55, 6.549], [3.789, 10.299, 10.299], [4.885, 3.451, 6.578], [1.665, 2.207, 1.889], [2.6, 4.681, 3.003], [3.411, 2.47, 4.301], [6.833, 2.038, 0.71], [5.516, 5.07, 4.111], [8.612, 4.684, 9.621], [3.013, 5.544, 8.735], [7.17, 7.808, 9.418], [7.846, 3.677, 5.401], [0.605, 4.669, 7.792], [0.979, 10.079, 6.559], [7.771, 6.428, 4.671], [10.283, 5.949, 2.743], [1.806, 8.072, 9.5], [4.641, 8.106, 9.197], [4.705, 3.919, 1.704], [2.565, 7.08, 3.737], [6.982, 3.38, 8.322], [4.136, 1.392, 2.176], [6.007, 6.927, 1.833], [3.192, 10.375, 7.893], [10.169, 3.219, 4.477], [8.419, 6.675, 1.047], [8.606, 8.655, 6.139], [2.655, 5.039, 5.829], [9.969, 5.886, 5.644], [9.682, 7.252, 8.14], [0.739, 10.101, 9.063], [9.008, 1.816, 10.005], [5.954, 5.506, 9.889], [0.379, 8.157, 4.172], [0.235, 5.988, 0.129], [10.068, 3.498, 1.077], [8.371, 9.083, 3.134], [2.161, 4.221, 0.426], [5.971, 2.444, 3.864], [6.32, 9.983, 1.032], [5.355, 7.672, 4.424]]}}, "run_times": ["melt and quench on the learned potential PET-MAD-S 1.6 (with VASP's single points, to correct its pressure), 6 runs (101 to 103 atoms): 4,886 to 5,240 s each on 4 vCPUs (AMD EPYC).", "r²SCAN+rVV10 relaxation in VASP, 6 runs (101 to 103 atoms): 230 to 739 s each on 16 vCPUs (AMD EPYC, Intel Xeon).", "r²SCAN response to a field in VASP, 4 runs (101 to 103 atoms): 1,031 to 1,558 s each on 16 vCPUs (AMD EPYC).", "r²SCAN+rVV10 force constants in VASP, 4 runs (101 to 103 atoms): 389 to 838 s each on 16 vCPUs (AMD EPYC, Intel Xeon).", "r²SCAN+rVV10 elastic constants in VASP, 6 runs (101 to 103 atoms): 599 to 1,232 s each on 16 vCPUs (AMD EPYC, Intel Xeon).", "HSE06 levels in VASP, 4 runs (101 to 103 atoms): 101 to 220 s each on 16 vCPUs (AMD EPYC, Intel Xeon).", "r²SCAN optical spectrum in VASP, 4 runs (101 to 103 atoms): 435 to 593 s each on 16 vCPUs (AMD EPYC, Intel Xeon)."]}